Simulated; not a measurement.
{"formula": "SrCuScSe2S", "space_group": "Cmcm", "property": "point defect", "of": {"defect": "Cu vacancy"}, "method": {"name": "r²SCAN supercell at one k-point, searched from several starting structures in PBEsol, corrected for its size, and set against HSE06's band edges", "program": "VASP 6.6.1, with our DFT code for the band edges and the permittivity, and pydefect 0.10.1 for the correction"}, "notes": ["Charges from +1 to −1 were calculated, in a supercell of 60 atoms whose images lie 9.9 Å apart. There, at one mean-value k-point, away from Γ, VASP relaxed seven defect structures with PBEsol, and then, with r²SCAN, the best at each charge that the defect held. A relaxation stops, often at its first step in the second functional, once it is predicted to gain under 4 meV more in the first or 8 meV in the second, and that gain is counted. One that runs out of steps may have up to 50 meV left. The size correction (after Kumagai and Oba) uses a static permittivity of 14 to 21 by axis.", "The remaining notes are on the crystal's structure and ground state.", "r²SCAN puts Cu's and Ag's filled d levels too high, so such a compound's gap is typically 0.6 to 1.1 eV too narrow, and can close."], "values": {"host_band_gap_eV": 1.62, "stable_charges": [0, -1], "transition_levels": [{"charges": "0/-1", "above_valence_band_eV": 0.02, "below_conduction_band_eV": 1.59, "kind": "shallow acceptor"}], "formation_energy_with_fermi_level_at_valence_band_top_eV": {"+1": 0.93, "0": 0.69, "-1": 0.71}, "formation_energy_with_fermi_level_in_mid_gap_eV": -0.1, "growth_for_these_energies": {"favours_the_defect": "most", "chemical_potentials_from_elements_at_0_K_eV": {"Cu": -0.45}, "in_equilibrium_with": ["elemental Se", "solid SrSe from the Materials Project", "solid SrSc₂S₄ from the Materials Project", "solid SrSc₂Se₄ (structure by analogy)"]}, "opposite_growth": {"chemical_potentials_from_elements_at_0_K_eV": {"Cu": 0.0}, "in_equilibrium_with": ["elemental Cu"], "adds_to_formation_energy_eV": 0.45}}, "structure": {"cell": {"a": 3.935, "b": 13.292, "c": 9.914}, "sites": [["Sr", "4c", 0, 0.2606, 0.25], ["Cu", "4c", 0, 0.5253, 0.25], ["Sc", "4a", 0, 0, 0], ["Se", "8f", 0, 0.3635, 0.5564], ["S", "4c", 0, 0.9319, 0.25]], "relaxed_in": "r²SCAN", "starting_structure": "a calculated one from the Open Quantum Materials Database"}, "ground_state": {"method": "r²SCAN", "program": "our DFT code", "energy_above_hull_meV_per_atom": 0, "magnetic_order": "none"}, "notes_on_the_results": {"notes": ["Aligned by the mean electrostatic potential, HSE06's valence-band top lies 0.49 eV below r²SCAN's, and its conduction-band bottom 0.15 eV above r²SCAN's, whose gap is 0.98 eV with the supercell's settings. Unless it is said below, a deep level stays put while those edges move, so its depth changes by that edge's shift.", "The level (0/−1) is shallow: no deeper state of its hole was found by a search that began in PBEsol, and a hydrogen-like model with a calculated band mass of 0.54 free-electron masses binds it by roughly 0.023 eV. No positive state was found to be stable in the gap (though the crossing (+1/−1) lies only 0.11 eV inside the valence band).", "At a charge of −1, its 2 nearest S (at first 2.33 Å away) move about 0.05 Å outwards, and its 2 nearest Se (at first 2.42 Å away) move by under 0.05 Å on average.", "At a charge of +1 it or the atoms near it can rearrange, but the best such structure that was found misses being stable by 0.24 eV where it comes nearest: its 2 nearest S (at first 2.33 Å away) move about 0.15 Å outwards, and its 2 nearest Se (at first 2.42 Å away) move about 0.65 Å inwards, and two Se have formed a bond of 2.45 Å.", "With the Fermi level less than 0.91 eV below the conduction-band bottom its energy is below zero, so it would form until it had pushed the Fermi level back."], "on_the_method": {"known_error": "This sort of defect wasn't checked systematically, but donors' levels deeper than 0.1 eV were 0.4 eV from measured ones on average, and anion vacancies' 0.6 eV; formation energies were 0.5 eV off for Schottky and Frenkel pairs, nearly all in halides, and a like calculation of neutral oxygen vacancies was 0.8 eV off."}}, "run_times": {"this_property": ["Our DFT code, r²SCAN single point (12 atoms, 48 k-points): 14 s on 4 vCPUs (Intel Xeon).", "Our DFT code, HSE06 single point with band energies (12 atoms, 81 k-points, bands at 1 k-point): 94 s on 16 vCPUs (AMD EPYC).", "Our DFT code, r²SCAN single point with band energies (12 atoms, 96 k-points, bands at 4 k-points): 33 s on 4 vCPUs (Intel Xeon).", "Our DFT code, r²SCAN DFPT Γ-point phonons, permittivity and Born charges with their ground state (12 atoms, 96 k-points, further k-points of its own for the field's response): 53 s on 16 vCPUs (AMD EPYC).", "pydefect, finite-size charge corrections, 9 runs: 2 to 3 s each on 4 vCPUs, summing to 23 s.", "Its runs, timed or not, include those on the perfect crystal, and any on an element, but not those behind its hull of competing phases."]}}